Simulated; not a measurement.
{"formula": "SrFeOSe", "space_group": "Cmc2_1", "property": "Bader charges", "method": {"name": "r²SCAN, with Bader's analysis of the density", "program": "our DFT code", "known_error": "In our tests on over 100 crystals, our DFT code's and VASP's mean charges of an element differed by 0.01 e in the median, and by about 0.3 e at most, in perchlorates, where our DFT code's match a calculation with all the electrons."}, "notes": ["A Bader charge is not an oxidation state: in a salt it's usually smaller, and in an alloy it also counts how the atoms share the space.", "Our own script averages the atoms' charges, and gives any maximum of the density on a bond between two like atoms of a non-metal or metalloid to those atoms.", "The remaining notes are on the crystal's structure and ground state.", "r²SCAN can choose the wrong magnetic order, or give one to a crystal that really has none.", "r²SCAN puts the magnetic metals Cr, Fe and Co too low in energy beside many of their compounds, so this crystal's energy above the hull may be too high."], "caution": "The crystal's structure or ground state is in some doubt; see the notes after the results.", "structure": {"cell": {"a": 4.148, "b": 13.103, "c": 6.147}, "sites": [["Sr", "4a", 0, 0.1618, 0], ["Fe", "4a", 0, 0.4524, 0.1195], ["O", "4a", 0, 0.4353, 0.4264], ["Se", "4a", 0, 0.1514, 0.5003]], "relaxed_in": "r²SCAN", "starting_structure": "a calculated one from the Open Quantum Materials Database"}, "values": {"mean_charges_e": {"Sr": 1.55, "Fe": 1.13, "O": -1.36, "Se": -1.32}, "mean_basin_volumes_Å3": {"Sr": 18.6, "Fe": 13.7, "O": 15.4, "Se": 35.8}}, "ground_state": {"method": "r²SCAN", "program": "our DFT code", "energy_above_hull_meV_per_atom": 77, "magnetic_order": "antiferromagnetic"}, "notes_on_the_results": {"notes": ["The remaining notes are on the crystal's structure and ground state.", "Without a U, the gap in r²SCAN of a compound with moments on an open d shell can be several times too narrow."]}, "run_times": {"this_property": ["Our DFT code, r²SCAN single point with Bader charges (8 atoms, 216 k-points, spin-polarised): 90 s on 4 vCPUs (AMD EPYC)."]}}